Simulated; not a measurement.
{"formula": "Cs3LaNb2O8", "space_group": "P-3m1", "property": "spin–orbit splittings at the band edges", "method": {"name": "r²SCAN with spin–orbit coupling", "program": "dft", "known_error": "In our tests on 11 semiconductors with no atom heavier than tellurium, r²SCAN's split-off energies were typically 5% under the measured ones (in Carrier and Wei, arXiv:cond-mat/0403409), while its gaps are usually too narrow, and its spin splittings have had only one test against measurement (Sakano et al., arXiv:1205.3005)."}, "notes": ["The bands, and so the gap, were made self-consistent with spin–orbit coupling, with no atom moved.", "The crystal has an inversion, which with time reversal keeps every level twofold, so no band's spins are split.", "The remaining notes are on the crystal's structure and ground state.", "In a wide-gap oxide of Ti, V, Nb, Ta, Mo or W, the gap in r²SCAN is typically 0 to 15% below the measured edge of absorption, by our tests."], "structure": {"cell": {"a": 6.462, "c": 8.382}, "sites": [["Cs", "1a", 0, 0, 0], ["Cs", "2d", "1/3", "2/3", 0.2964], ["La", "1b", 0, 0, 0.5], ["Nb", "2d", "1/3", "2/3", 0.7448], ["O", "2d", "1/3", "2/3", 0.9585], ["O", "6i", 0.1754, 0.8246, 0.6699]], "relaxed_in": "r²SCAN", "starting_structure": "a calculated one from the Alexandria database"}, "values": {"r²SCAN_gap_without_the_coupling_eV": 4.91, "r²SCAN_gap_with_the_coupling_eV": 4.88, "valence_top_at": "M", "conduction_bottom_at": "Γ", "valence_spin_splitting_meV": 0, "valence_spin_splitting_coefficient_α_eV_Å": 0, "conduction_spin_splitting_meV": 0, "conduction_spin_splitting_coefficient_α_eV_Å": 0}, "ground_state": {"method": "r²SCAN", "program": "dft", "energy_above_hull_meV_per_atom": 6, "magnetic_order": "none"}, "notes_on_the_results": {"notes": ["Without the coupling, neither edge is a threefold level that lies clear of the other bands, so no split-off energy is given."]}, "run_times": {"this_property": ["r²SCAN+SOC single point with band energies (14 atoms, 36 k-points, with a search for the band edges over many further k-points): 23 s on 16 vCPUs (Intel Xeon)."]}}